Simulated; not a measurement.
{"formula": "C6H12MnO14P2", "space_group": "P-1", "property": "magnetic ordering temperature, exchange couplings and magnons", "method": {"name": "r²SCAN+U+rVV10 (U = 1.7 eV on Mn) fit to collinear orders' energies, with a classical Monte Carlo", "program": "The DFT code and UppASD 6.0.2", "known_error": "On oxides and fluorides with a U it was mostly too low, and came within a quarter of the measured ordering temperature for 7 of 9 in our first test but only 1 of 11 in a second, where it gave 0.1 to 2 times the measured one, and it was far too high for a ferromagnetic iodide."}, "notes": ["These values belong to the calculated collinear order, which may well not be the real one, and another order would have others.", "The couplings are from the energies of collinear orders, with the relaxed crystal held. 14 runs were made, in cells of up to 70 atoms. The k-meshes have 16 to 25 points.", "The model leaves out anisotropy, which can hold a collinear order against a small gain.", "The Curie–Weiss temperature is much rougher than an ordering temperature, and can have the wrong sign where couplings compete.", "A coupling's neighbours are the number of such pairs that an atom of its first site has, on average.", "With the same couplings, quantum spins S would have mean-field and Curie–Weiss temperatures (S + 1)/S times as large as these classical ones.", "With a U the couplings and magnons may still be too strong. Classical spins order too low, which can hide that in the temperature.", "The remaining notes are on the crystal's structure and ground state.", "In our tests on oxides of divalent Mn or Ni, the gap in r²SCAN with a U was mostly too narrow, by up to 1.8 eV.", "r²SCAN+U+rVV10 can choose the wrong magnetic order, or give one to a crystal that really has none."], "caution": "Some of these results are doubtful; see the notes after them.", "structure": {"cell": {"a": 5.222, "b": 5.422, "c": 11.547, "alpha": 83.24, "beta": 87.37, "gamma": 85.91}, "sites": [["Mn", "1a", 0, 0, 0], ["H", "2i", -0.0074, 0.9456, 0.3948], ["H", "2i", 0.2537, 0.0189, 0.2847], ["H", "2i", 0.2404, 0.1786, 0.7821], ["H", "2i", 0.3988, 0.7876, 0.8269], ["H", "2i", 0.4451, 0.1478, 0.8794], ["H", "2i", 0.4898, 0.7134, 0.4881], ["C", "2i", 0.007, 0.6827, 0.6743], ["C", "2i", 0.0874, 0.0814, 0.3352], ["C", "2i", 0.2322, 0.5993, 0.6025], ["P", "2i", 0.2675, 0.4738, 0.138], ["O", "2i", 0.0848, 0.5122, 0.2536], ["O", "2i", 0.1644, 0.2846, 0.0732], ["O", "2i", 0.2853, 0.7373, 0.0817], ["O", "2i", 0.2979, 0.069, 0.8502], ["O", "2i", 0.2969, 0.3757, 0.6017], ["O", "2i", 0.3479, 0.7795, 0.5413], ["O", "2i", 0.4624, 0.6154, 0.8123]], "relaxed_in": "r²SCAN+U+rVV10 (U = 1.7 eV on Mn)", "starting_structure": "a measured one from the Crystallography Open Database"}, "values": {"curie_temperature_K": null, "mean_field_temperature_K": null, "curie_weiss_temperature_K": -2.2, "model_keeps_the_order": false, "magnon_bandwidth_meV": null, "mean_spins_with_what_they_induce_μB": {"Mn": 5.0}, "chief_couplings": [{"pair": "Mn–Mn", "distance_Å": 5.22, "neighbours": 2, "J_meV": -0.05}, {"pair": "Mn–Mn", "distance_Å": 5.42, "neighbours": 2, "J_meV": -0.22}, {"pair": "Mn–Mn", "distance_Å": 7.25, "neighbours": 2, "J_meV": -0.01}]}, "ground_state": {"method": "r²SCAN+U+rVV10", "program": "dft", "energy_above_hull_meV_per_atom": 132, "magnetic_order": "ferromagnetic", "kind_of_order_is_decided_in_this_method": false}, "notes_on_the_results": {"notes": ["They are fitted to E = −Σ J e·e over pairs of unit vectors, so a positive J favours parallel spins. There are 4 couplings, out to 11.5 Å, which take in those of longer bonds. Of the couplings, 1 is too small to tell from none, and taken as none. The fit has no separate term for one bond within that reach. The fit misses the energies by 0.00 meV per spin, where those energies span 0.55 meV per spin. One of the orders lies 0.55 meV per spin below the calculated order.", "All of one atom's couplings add up to: Mn −0.57 meV.", "Cooled in UppASD, the model ends in a spiral or canted state, 0.54 meV per spin below this order. In that state the Mn–Mn pairs at 5.22 Å that are parallel in this order have a mean cosine of −1.00, and the Mn–Mn pairs at 5.42 Å that are parallel in this order have a mean cosine of −1.00.", "In a classical Monte Carlo (UppASD) the cooled state orders at 0.63 K, against 2.0 K in mean field. Since that state isn't the collinear order that was calculated, neither of its temperatures is given as a value. In one direction its order has next to no stiffness, since its layers or chains are hardly coupled or since couplings cancel, and a lone layer or chain of such spins never quite orders. So the Monte Carlo's figure is only an estimate: the temperature at which the order spreads across the finite sample that was simulated, or across one of its layers. Whether and where the real crystal orders would depend on its anisotropy and on quantum fluctuations, which are left out.", "The remaining notes are on the crystal's structure and ground state.", "Its volume ends 6% smaller than in the measured structure from which it began. The calculation leaves out thermal and zero-point expansion.", "The magnetic order is undecided, since the lowest states are too close to rank with confidence."]}, "run_times": {"this_property": ["r²SCAN+U+rVV10 single point, 14 runs (70 atoms, spin-polarised): from 16 s (16 k-points) to 27 s (25 k-points) on 16 vCPUs (AMD EPYC), summing to 4.7 min.", "UppASD, classical Heisenberg Monte Carlo temperature scan with the model's ground state (1 spin and 3 couplings per cell, supercells of some thousands of spins): 23 s on 16 vCPUs (Intel Xeon).", "Together these used 81 vCPU-minutes."]}}